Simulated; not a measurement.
{"formula": "Cs2TeSe8", "space_group": "P-1", "property": "relaxed structure and formation energy", "method": {"name": "r²SCAN+rVV10", "program": "dft"}, "notes": ["The values with spin–orbit coupling rest on a further run, with no atom moved. All the others leave it out.", "The hull is built from a list of measured and predicted phases of these elements, in the same method. Most of those were relaxed by a learned potential and then loosely by DFT, which in a few left the potential's cell as it was.", "A label such as Se1 counts that element's sites, in the structure's order.", "The formation energy is relative to bcc Cs, trigonal Te and trigonal Se.", "Our list of phases has no other structure of this formula, so none was compared."], "caution": "Some of these results are doubtful; see the notes after them.", "structure": {"cell": {"a": 5.244, "b": 6.815, "c": 10.695, "alpha": 79.2, "beta": 87.67, "gamma": 82.95}, "sites": [["Cs", "2i", 0.3528, 0.7048, 0.7427], ["Te", "1a", 0, 0, 0], ["Se", "2i", 0.1439, 0.8772, 0.3863], ["Se", "2i", 0.1721, 0.3719, 0.0233], ["Se", "2i", 0.1484, 0.3568, 0.5477], ["Se", "2i", 0.348, 0.823, 0.1952]], "relaxed_in": "r²SCAN+rVV10", "before_relaxation": {"source": "a calculated one from the Alexandria database", "space_group": "P-1", "cell": {"a": 5.894, "b": 6.851, "c": 11.494, "alpha": 78.55, "beta": 80.13, "gamma": 82.84}, "sites": [["Cs", "2i", 0.4224, 0.6725, 0.7695], ["Te", "1a", 0, 0, 0], ["Se", "2i", 0.0467, 0.8971, 0.3668], ["Se", "2i", 0.1293, 0.3673, 0.0418], ["Se", "2i", 0.1491, 0.3888, 0.5498], ["Se", "2i", 0.2765, 0.8574, 0.1809]]}}, "values": {"formation_energy_eV_per_atom": -0.456, "energy_above_hull_meV_per_atom": 46, "cohesive_energy_eV_per_atom": 2.79, "band_gap_eV": 0.17, "gap_is_direct": false, "least_direct_gap_eV": 0.56, "density_g_per_cm3": 4.57, "volume_Å3_per_atom": 33.87, "magnetic_order": "none", "formation_energy_with_spin_orbit_eV_per_atom": -0.456, "band_gap_with_spin_orbit_eV": 0.16, "least_direct_gap_with_spin_orbit_eV": 0.57, "dimensions_of_bonding": 3, "is_polar": false, "nearest_neighbours_Å": {"Se–Se": 2.34, "Te–Se": 2.82, "Cs–Se": 3.53}, "neighbours": {"Cs": "10 Se at 3.53 to 4.13 Å and 1 Te at 3.97 Å [1 more Se at 4.26 Å]", "Te": "4 Se (2 at 2.82 and 2 at 2.85 Å) and 2 Cs at 3.97 Å", "Se1": "2 Se at 2.34 Å (110° apart) and 3 Cs (1 at 3.72, 1 at 3.93 and 1 at 4.13 Å)", "Se2": "1 Se at 2.35 Å, 1 Te at 2.85 Å (Se–Se–Te 108°) and 3 Cs (1 at 3.53, 1 at 3.58 and 1 at 3.66 Å)", "Se3": "2 Se at 2.34 and 2.43 Å (99° apart) and 2 Cs at 3.71 and 4.03 Å", "Se4": "1 Se at 2.34 Å, 1 Te at 2.82 Å (Se–Se–Te 106°) and 2 Cs at 3.69 and 3.92 Å"}, "lowest_mixture_of_other_formulas": [{"formula": "CsSe4", "space_group": "Pbcm", "share_of_atoms": 0.455, "formation_energy_eV_per_atom": -0.534, "structure_is_from": "the Materials Project"}, {"formula": "CsTeSe3", "space_group": "P2_1/c", "share_of_atoms": 0.455, "formation_energy_eV_per_atom": -0.57, "structure_is_from": "the Materials Project"}, {"formula": "Se", "share_of_atoms": 0.091}], "energy_above_that_mixture_meV_per_atom": 46}, "notes_on_the_results": {"notes": ["DFT reaches this structure both by itself and after a learned potential has taken the relaxation's first steps. No distortion of lower symmetry was looked for, except any that an order of spins or orbitals brings, so the crystal may be unstable against one.", "With a gap as narrow as this crystal's, r²SCAN+rVV10 can put the wrong valley lowest, as it does in Ge.", "The crystal's relaxation moved far from the starting structure.", "No moments survive from a start with parallel spins.", "The band gap is indirect, from the zone-boundary point k = (0.5, 0, 0) to a point near k = (−0.05, 0.26, 0.28). The least direct gap lies at the zone-boundary point k = (0.5, 0.5, 0). Here k is in the reciprocal axes of the conventional cell.", "In r²SCAN+rVV10, a gap as narrow as this crystal's is often half the real one, or less."], "on_the_method": {"known_error": "On compounds with a large volume per atom in our tests, it missed measured formation enthalpies by 0.06 eV per atom and volumes by 1.7% on average. Its competing phases and elements may have used any of our builds. Put on one zero, their energies agreed within 0.13 meV per atom in nine of ten, but about one magnetic run in fifty ended in another state."}}, "run_times": {"relaxation_and_ground_state": ["The learned potential PET-MAD, first guess at the structure, which DFT may not use (11 atoms): 10 s on 4 vCPUs (AMD EPYC).", "r²SCAN+rVV10 single point, 4 runs (11 atoms): from 9 s (36 k-points, spin-polarised, light settings) to 25 s (112 k-points) on 16 vCPUs (Intel Xeon), summing to 60 s.", "r²SCAN+rVV10 single point, 2 runs (11 atoms, 36 k-points): 17 s (light settings) and 22 s on 4 vCPUs (Intel Xeon).", "r²SCAN+rVV10 relaxation, 4 runs (11 atoms): from 9 s (30 k-points, 2 steps) to 68 s (64 k-points, 15 steps) on 16 vCPUs (Intel Xeon), summing to 2.9 min.", "r²SCAN+rVV10 single point with band energies, 3 runs (11 atoms, 72 k-points): from 13 s (bands at 15 k-points) to 26 s (bands at 193 k-points) on 16 vCPUs (Intel Xeon), summing to 60 s.", "r²SCAN+rVV10+SOC single point with band energies (11 atoms, 36 k-points, bands at 12 k-points): 18 s on 16 vCPUs (Intel Xeon).", "Together these used 86 vCPU-minutes."]}}